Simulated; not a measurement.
{"formula": "SrSc2Mg9", "space_group": "R-3m", "property": "relaxed structure and formation energy", "method": {"name": "r²SCAN", "program": "dft", "known_error": "On alloys and other crystals with few anions or none in our tests, it missed measured formation enthalpies by 0.05 eV per atom and volumes by 1.5% on average. Its competing phases and elements may have used any of our builds. Put on one zero, their energies agreed within 0.13 meV per atom in nine of ten, but about one magnetic run in fifty ended in another state."}, "notes": ["A learned potential took the relaxation's first steps, and DFT finished it. No distortion of lower symmetry was looked for, except any that an order of spins or orbitals brings, so the crystal may be unstable against one.", "The hull is built from a list of measured and predicted phases of these elements, in the same method. Most of those were relaxed by a learned potential and then loosely by DFT, which in a few left the potential's cell as it was.", "In our tests the cohesive energies of 22 transition metals missed by 0.4 eV per atom on average, and a compound carries its elements' errors in proportion.", "The states at the Fermi level are averaged over about 0.1 eV.", "A label such as Mg1 counts that element's sites, in the structure's order.", "The formation energy is relative to fcc Sr (ferromagnetic in r²SCAN, unlike the real metal; the moments lower that metal by about 8 meV per Sr atom), hcp Sc (ferromagnetic in r²SCAN, unlike the real metal; the moments lower that metal by about 40 meV per Sc atom) and hcp Mg.", "Our list of phases has no other structure of this formula, so none was compared."], "caution": "Some of these results are doubtful; see the notes after them.", "values": {"formation_energy_eV_per_atom": -0.01, "energy_above_hull_meV_per_atom": 43, "cohesive_energy_eV_per_atom": 2.11, "band_gap_eV": 0.0, "states_at_fermi_level_per_eV_per_atom": 0.74, "unenhanced_sommerfeld_coefficient_mJ_per_K2_per_mol_of_atoms": 1.74, "density_g_per_cm3": 2.16, "volume_Å3_per_atom": 25.41, "magnetic_order": "ferromagnetic", "kind_of_order_is_decided_in_this_method": false, "net_moment_μB_per_formula_unit": 0.74, "dimensions_of_bonding": 3, "is_polar": false, "nearest_neighbours_Å": {"Mg–Mg": 2.92, "Sc–Mg": 3.3, "Sr–Mg": 3.47}, "neighbours": {"Sr": "18 Mg (6 at 3.47 and 12 at 3.95 Å) and 2 Sc at 4.37 Å", "Sc": "12 Mg (3 at 3.30, 3 at 3.50 and 6 at 3.51 Å), 3 Sc at 3.61 Å and 1 Sr at 4.37 Å", "Mg1": "6 Mg at 2.92 Å and 6 Sc at 3.50 Å [icosahedron]", "Mg2": "9 Mg (3 at 3.09, 3 at 3.10 and 3 at 3.47 Å) and 3 Sr at 3.47 Å", "Mg3": "7 Mg at 2.92 to 3.10 Å, 3 Sc (1 at 3.30 and 2 at 3.51 Å) and 2 Sr at 3.95 Å [icosahedron]"}, "lowest_mixture_of_other_formulas": [{"formula": "ScMg3", "space_group": "P6_3/mmc", "share_of_atoms": 0.528, "formation_energy_eV_per_atom": -0.033, "structure_is_from": "the Materials Project"}, {"formula": "Sr6Mg23", "space_group": "Fm-3m", "share_of_atoms": 0.403, "formation_energy_eV_per_atom": -0.082, "structure_is_from": "the Materials Project"}, {"formula": "ScMg", "space_group": "Pm-3m", "share_of_atoms": 0.069, "formation_energy_eV_per_atom": -0.039, "structure_is_from": "the Materials Project"}], "energy_above_that_mixture_meV_per_atom": 43}, "structure": {"cell": {"a": 6.004, "c": 29.301}, "sites": [["Sr", "3a", 0, 0, 0], ["Sc", "6c", 0, 0, 0.1492], ["Mg", "3b", 0, 0, 0.5], ["Mg", "6c", 0, 0, 0.3344], ["Mg", "18h", 0.1634, 0.8366, 0.2458]], "relaxed_in": "r²SCAN", "before_relaxation": {"source": "a calculated one from the Alexandria database", "space_group": "R-3m", "cell": {"a": 6.017, "c": 29.33}, "sites": [["Sr", "3a", 0, 0, 0], ["Sc", "6c", 0, 0, 0.1501], ["Mg", "3b", 0, 0, 0.5], ["Mg", "6c", 0, 0, 0.3345], ["Mg", "18h", 0.1633, 0.8367, 0.2456]]}}, "notes_on_the_results": {"notes": ["The magnetic order is undecided, since the lowest states are too close to rank with confidence. DFT often gives a metal weak moments that the real one lacks, so this one's may not be real."]}, "run_times": {"relaxation_and_ground_state": ["The learned potential PET-MAD, first guess at the structure, which DFT may not use (12 atoms): 14 s on 4 vCPUs (AMD EPYC).", "r²SCAN single point, 5 runs (12 atoms): from 8 s (108 k-points, light settings) to 29 s (108 k-points, spin-polarised, light settings) on 4 vCPUs (AMD EPYC), summing to 97 s.", "r²SCAN single point, 11 runs (spin-polarised): from 8 s (12 atoms, 196 k-points, light settings) to 57 s (24 atoms, 169 k-points) on 16 vCPUs (AMD EPYC), summing to 4.1 min.", "r²SCAN relaxation, 4 runs (spin-polarised, 4 steps): from 23 s (12 atoms, 196 k-points) to 85 s (24 atoms, 169 k-points) on 16 vCPUs (AMD EPYC), summing to 2.9 min.", "r²SCAN single point (24 atoms, 169 k-points, spin-polarised): 5.8 min on 16 vCPUs (AMD EPYC).", "r²SCAN relaxation (24 atoms, 169 k-points, spin-polarised, 3 steps): 7.9 min on 32 vCPUs (AMD EPYC).", "r²SCAN single point with band energies (12 atoms, 338 k-points, bands at 98 k-points, spin-polarised): 32 s on 16 vCPUs (AMD EPYC).", "Together these used 7.9 vCPU-hours."]}}